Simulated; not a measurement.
{"title": "On bare CaO(100), one Ca atom takes 1 acac", "sort": "removal by an acid", "process": "A model of a step in thermal atomic layer etching. Materials and reagents are varied systematically, so this pair needn't be a known or workable etch.", "surface": "bare CaO(100). The reacting atom is one of the top Ca atoms, chosen for its low coordination. It starts with 5 O as neighbours.", "notation": "Each energy is that of its equation's right side less the left, so it's negative where energy is released. What isn't in square brackets is a gas. acac is acetylacetonate.", "series": [{"series": "On oxides, a metal atom takes 1 acac", "what_changes": "the surface", "here": "bare CaO(100)"}, {"series": "On the (100) face of a rock-salt oxide, a metal atom takes 1 acac", "what_changes": "the compound", "here": "CaO"}, {"series": "On bare CaO(100), one Ca atom takes 1 of an anionic ligand", "what_changes": "the ligand", "here": "acac"}, {"series": "On bare CaO(100), one Ca atom takes one acac after another", "what_changes": "their number", "here": 1}], "method": {"slab": "The slab was cut from the crystal, at r²SCAN+rVV10's lattice, as a stoichiometric and nonpolar one whose ending the learned potential PET-MAD chose. Both its sides were relaxed in r²SCAN+rVV10 before its lowest atoms were held. For this record DFT relaxed all but the 24 held atoms of the slab's 96 (Ca₄₈O₄₈), in a periodic cell of 12.19 by 12.19 Å at 67° (1.37 nm²) that is 27.5 Å high.", "dft": "Plane-wave PAW DFT in our DFT code, with a cutoff of 570 eV (around which the plane waves fade out), the Γ point alone, Gaussian smearing of 0.02 eV and a dipole correction. Each gas is one molecule in a box, at the same cutoff. Structures were converged on r²SCAN+rVV10's own forces, to 0.03 eV/Å unless a doubt says otherwise, by our optimiser, in which a learned potential only chooses the next point. Each energy is then a single point with a search for lower electronic states, magnetic ones included. The values in HSE06-D3(BJ), rev-vdW-DF2, RPBE and ωB97M-V are such single points on r²SCAN+rVV10's structures, and not those methods' own minima or saddles. RPBE has no dispersion term, so can put a state that dispersion binds, as it does a large adsorbed molecule, far too high.", "search": "Each changed surface was searched with the potential PET-MAD-S 1.6, learned from r²SCAN without spin, with D3(BJ) added, in 480 relaxations from random starts, short hot dynamics, ligands placed anew, hops of anions and hops of protons. Only forms in which every ligand is whole and bonded to the reacting atom, and no other metal atom has moved by over 1.6 Å, were counted. Those counts include a deeper search, from new starts and with more moves of anions, for the surface with 1 acac on its Ca atom and 1 H on its O atoms. Molecules' shapes and spins were searched with the learned potential OrbMol-v2. DFT relaxed the lowest one or few of each, and its own lowest is given. A lower form may exist."}, "known_errors": ["This sort missed our check against whether acetylacetone etches oxide powders continuously, a little or not at all, which tests only an order. Over 9 cases, the energy of an atom's whole removal from one flat face in r²SCAN+rVV10 put 7 of 20 like pairs (35%) in the measured order, where the mark was 75% and chance gives 50%. So these energies alone don't tell which oxides an acid etches. No other acid was tested. Split afterwards, 4 of 6 pairs of one valence were right, but only 3 of the other 14. The likely reason is that these energies lack the entropy of the gas that is used up, and so favour a metal that takes more ligands.", "A search with twice the effort and another seed led DFT to a form of one of the changed surfaces over 0.1 eV lower in 11 of 46 repeated cases (by up to 1.33 eV). Those repeats were made without any deeper search. On halides, slabs with 1.5 to 2.1 times the atoms changed 12 cases' energies by 0.076 eV on average (2.1% of their mean size), and by at most 0.22. VASP, on the same structures and where it found the same total moments, changed 26 cases' energies by 0.035 eV on average (1.3% of their mean size), and by at most 0.18. A finer k-mesh changed 24 cases' energies by 0.007 eV on average (0.2% of their mean size), and by at most 0.08.", "With two or more ligands on the atom, one search alone can miss a far lower form. ", "Molecules and crystals passed our check of the changes between like cases, against measured or tabulated enthalpies, which include the vibrations that these energies lack. r²SCAN+rVV10's mean errors, with their shares of the enthalpies' mean size, were 0.17 eV (5%) for 19 sublimations of halides, 0.10 eV (9%) for 13 gaseous dimers and adducts, 0.31 eV (33%) for 9 gas reactions that each exchange two to four F for Cl (half of it from InF₃ alone) and 0.33 eV (35%) for 4 reactions that form gaseous acetylacetonates. In the first two groups its values mostly lie above the enthalpies. On r²SCAN+rVV10's structures the four shares were 4, 8, 50 and 52% in HSE06-D3(BJ); 11, 10, 39 and 46% in rev-vdW-DF2; 43, 42, 41 and 53% in RPBE; 4, 5, 35 and 24% in ωB97M-V.", "Energies are electronic ones, extrapolated to no smearing, with no zero-point, thermal or entropy terms and no spin–orbit coupling. They hold for this slab and coverage, and the slab's size wasn't varied for this case.", "These are differences between minima. No barrier was calculated, nor any decomposition of the ligands, and each gas is the one written molecule, though some would condense or form larger ones."], "values": [{"quantity": "energy to take up the last ligand from its acid", "definition": "[the starting surface] + Hacac → [the surface with 1 acac on its Ca atom and 1 H on its O atoms]", "eV": {"r²SCAN+rVV10": -2.23, "HSE06-D3(BJ)": -2.4, "rev-vdW-DF2": -1.92, "RPBE": -1.01, "ωB97M-V": -2.3}, "agreement": "The 4 methods with dispersion agree on the sign, and span 0.48 eV, or 22% of r²SCAN+rVV10's value. RPBE, without dispersion, has the same sign as r²SCAN+rVV10."}], "states": {"about": "All of these are r²SCAN+rVV10's, unless a key names another method. An atom's number is its place in the cell, and a bonded neighbour is any atom within about 1.3 times the sum of the covalent radii. A slab's gap and edges are those of the whole thin slab at its k-points, surface states and underside included, so they aren't the material's own. The dipole is the whole cell's, and is positive where its positive end is on top. Numbers differ from state to state. Positions are those of the reacting atom, its ligands and their bonded neighbours, or of the atoms around a vacancy, with the vacuum along +z.", "each": [{"state": "the starting surface", "formula": "Ca₄₈O₄₈", "bonded_neighbours_Å": {"Ca41": "O55 2.35, O77 2.39, O81 2.39, O76 2.39, O79 2.39"}, "bonds_that_tie_it_to_the_surface_Å": {"Ca41": [2.35, 2.39, 2.39, 2.39, 2.39]}, "bader_charges_e": {"Ca41": 1.54}, "gap_eV": {"r²SCAN+rVV10": 3.33, "HSE06-D3(BJ)": 4.01}, "band_edges_from_the_vacuum_eV": {"r²SCAN+rVV10": {"highest_filled": -4.25, "lowest_empty": -0.92}, "HSE06-D3(BJ)": {"highest_filled": -4.85, "lowest_empty": -0.83}}, "dipole_e_Å": 0.01, "positions_Å": "Ca41 8.44 5.63 13.12; O55 8.44 5.63 10.77; O76 10.78 5.16 13.09; O77 8.91 7.97 13.09; O79 7.97 3.28 13.09; O81 6.09 6.09 13.09"}, {"state": "the surface with 1 acac on its Ca atom and 1 H on its O atoms", "formula": "Ca₄₈C₅H₈O₅₀", "other_starts_relaxed_by_dft_lie_higher_by_eV": [0.0, 0.21, 0.31], "bonded_neighbours_Å": {"Ca41": "O79 2.32, O103 2.39, O76 2.41, O81 2.43, O55 2.45, O77 2.50", "H111": "O77 0.98"}, "bonds_that_tie_it_to_the_surface_Å": {"Ca41": [2.32, 2.41, 2.43, 2.45, 2.5]}, "ligands'_bonds_to_metal_atoms_Å": ["acac: O97–Ca39 2.39, O103–Ca41 2.39"], "rise_from_its_starting_place_Å": 0.11, "bader_charges_e": {"Ca41": 1.56, "O97": -1.28, "O103": -1.28, "sum over the ligands": -0.91}, "gap_eV": {"r²SCAN+rVV10": 3.03, "HSE06-D3(BJ)": 4.07}, "band_edges_from_the_vacuum_eV": {"r²SCAN+rVV10": {"highest_filled": -4.65, "lowest_empty": -1.62}, "HSE06-D3(BJ)": {"highest_filled": -5.28, "lowest_empty": -1.21}}, "dipole_e_Å": -0.28, "positions_Å": "Ca39 9.40 10.41 13.23; Ca41 8.42 5.53 13.23; O55 8.44 5.63 10.78; O76 10.80 5.16 13.08; O77 8.93 7.96 13.06; O79 7.97 3.26 13.09; O81 6.07 6.09 13.08; O97 8.91 9.46 15.37; C98 7.83 9.48 16.01; C99 7.35 10.82 16.50; C100 7.02 8.35 16.27; C101 7.33 7.00 16.01; C102 6.37 5.95 16.51; O103 8.33 6.60 15.37; H104 8.19 11.38 16.92; H105 6.99 11.37 15.62; H106 6.55 10.76 17.24; H107 6.12 8.53 16.86; H108 5.83 5.57 15.63; H109 6.94 5.11 16.93; H110 5.65 6.32 17.24; H111 8.90 7.97 14.03"}, {"state": "Hacac", "formula": "C₅H₈O₂", "bonded_neighbours_Å": {"H1": "O8 1.03"}, "bader_charges_e": {"H1": 0.65, "O8": -1.2}}]}, "run_times": ["r²SCAN+rVV10 relaxation in our DFT code, with the learned potential PET-MAD choosing the steps, 5 runs (96 to 111 atoms): 33 to 313 s each on 16 vCPUs (AMD EPYC, Intel Xeon).", "r²SCAN+rVV10 single point in our DFT code, with a search for lower electronic states, 5 runs (96 to 111 atoms): 51 to 229 s each on 16 vCPUs (AMD EPYC, Intel Xeon).", "search for low forms with the learned potential PET-MAD and D3(BJ), 4 runs (97 to 111 atoms): 1,175 to 3,422 s each on 16 vCPUs (AMD EPYC, Intel Xeon).", "search for low forms with the learned potential PET-MAD and D3(BJ) (96 atoms): 1,881 s on 32 vCPUs (AMD EPYC).", "rev-vdW-DF2 single point in our DFT code, with a search for lower electronic states, 2 runs (96 to 111 atoms): 46 to 102 s each on 16 vCPUs (AMD EPYC, Intel Xeon).", "RPBE single point in our DFT code, with a search for lower electronic states, 2 runs (96 to 111 atoms): 28 to 102 s each on 16 vCPUs (AMD EPYC, Intel Xeon).", "HSE06-D3(BJ) single point in our DFT code, with a search for lower electronic states (96 atoms): 23 s on one H200.", "ωB97M-V single point in our DFT code, with a search for lower electronic states (96 atoms): 26 s on one H200.", "HSE06-D3(BJ) single point in our DFT code, with a search for lower electronic states (111 atoms): 979 s on 16 vCPUs (Intel Xeon).", "ωB97M-V single point in our DFT code, with a search for lower electronic states (111 atoms): 1,677 s on 16 vCPUs (Intel Xeon).", "search for a molecule's low forms with the learned potential OrbMol-v2 (15 atoms): 105 s on 8 vCPUs (AMD EPYC).", "r²SCAN+rVV10 relaxation of a molecule in our DFT code, with the learned potential OrbMol-v2 choosing the steps (15 atoms): 28 s on 16 vCPUs (AMD EPYC).", "r²SCAN+rVV10 single point of a molecule in our DFT code, with a search for lower electronic states (15 atoms): 48 s on 8 vCPUs (AMD EPYC).", "rev-vdW-DF2 single point of a molecule in our DFT code, with a search for lower electronic states (15 atoms): 30 s on 8 vCPUs (AMD EPYC).", "RPBE single point of a molecule in our DFT code, with a search for lower electronic states (15 atoms): 18 s on 8 vCPUs (AMD EPYC).", "HSE06-D3(BJ) single point of a molecule in our DFT code, with a search for lower electronic states (15 atoms): 13 s on one H200.", "ωB97M-V single point of a molecule in our DFT code, with a search for lower electronic states (15 atoms): 21 s on one H200."]}